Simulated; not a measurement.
{"formula": "LaYZn2As2O2", "space_group": "P4mm", "property": "electronic permittivity and Born charges", "method": {"name": "HSE06 perturbation theory, with the ions held, on the structure from r²SCAN", "program": "dft", "known_error": "In our tests of HSE06 on 19 crystals without moments, the electronic permittivity was typically 2% from the measured one, and at worst 35% too low."}, "notes": ["The indices and the reflectance, at normal incidence, hold well below the gap and above the vibrations, and the polarisability is by Clausius and Mossotti's relation. A single permittivity is a mean over directions, and the single index and the reflectance follow from the mean electronic permittivity. The principal indices are listed lowest first, and the birefringence is their spread.", "Tensors have x along a and y in the plane of a and b, and a Born tensor is that of the atom at its site's listed position, with a row for each direction of the field. An element's sites are numbered in the structure's order.", "The structure's stability wasn't tested in HSE06.", "The remaining notes are on the crystal's structure and ground state.", "The gap in r²SCAN is typically 20 to 30% too narrow, by our tests."], "caution": "Some of these results are doubtful; see the notes after them.", "structure": {"cell": {"a": 4.014, "c": 9.005}, "sites": [["La", "1a", 0, 0, 0], ["Y", "1b", 0.5, 0.5, 0.2555], ["Zn", "2c", 0.5, 0, 0.6294], ["As", "1a", 0, 0, 0.456], ["As", "1b", 0.5, 0.5, 0.8042], ["O", "2c", 0.5, 0, 0.1415]], "relaxed_in": "r²SCAN", "starting_structure": "a calculated one from the Open Quantum Materials Database"}, "values": {"electronic_permittivity": 8.46, "refractive_index": 2.91, "principal_refractive_indices": [2.619, 3.043, 3.043], "birefringence": 0.424, "reflectance_below_the_gap": 0.238, "electronic_polarisability_Å3_per_formula_unit": 24.7, "electronic_permittivity_tensor": [[9.26, 0, 0], [0, 9.26, 0], [0, 0, 6.86]], "born_charges_e": [{"site": "La", "mean": 4.69, "tensor": [[4.46, 0, 0], [0, 4.46, 0], [0, 0, 5.16]]}, {"site": "Y", "mean": 4.75, "tensor": [[4.67, 0, 0], [0, 4.67, 0], [0, 0, 4.9]]}, {"site": "Zn", "mean": 1.59, "tensor": [[2.06, 0, 0], [0, 1.9, 0], [0, 0, 0.81]]}, {"site": "As1", "mean": -2.92, "tensor": [[-3.48, 0, 0], [0, -3.48, 0], [0, 0, -1.8]]}, {"site": "As2", "mean": -2.99, "tensor": [[-3.42, 0, 0], [0, -3.42, 0], [0, 0, -2.13]]}, {"site": "O", "mean": -3.36, "tensor": [[-3.19, 0, 0], [0, -3.02, 0], [0, 0, -3.87]]}]}, "ground_state": {"method": "r²SCAN", "program": "dft", "energy_above_hull_meV_per_atom": 10, "magnetic_order": "none"}, "notes_on_the_results": {"notes": ["Those differ slightly, which adds to the error of any difference between the runs, and can by itself fail a check.", "The field's k-mesh was a little too coarse. So HSE06's response is corrected by two thirds of the change that r²SCAN shows from that mesh to a converged one, since HSE06's electronic permittivity changed by about that share in our tests. Uncorrected, the mean electronic permittivity is 8.29.", "Where the gap without exact exchange is narrow or closed, as it is here, HSE06's electronic permittivity can be far off."]}, "run_times": {"this_property": ["HSE06 single point (8 atoms, 64 k-points): 30 s on 16 vCPUs (Intel Xeon).", "HSE06 DFPT permittivity and Born charges with their ground state (8 atoms, 64 k-points): 9.1 min on 16 vCPUs (Intel Xeon).", "r²SCAN DFPT permittivity and Born charges with their ground state (8 atoms, 64 k-points): 2.1 min on 4 vCPUs (Intel Xeon).", "r²SCAN DFPT permittivity and Born charges with their ground state (8 atoms, 144 k-points, 486-point k-mesh for the density and further k-points of its own for the field's response): 63 s on 16 vCPUs (AMD EPYC).", "Together these used 3.0 vCPU-hours."]}}